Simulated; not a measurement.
{"formula": "BaSe", "space_group": "Fm-3m", "property": "Raman spectrum", "method": {"name": "harmonic modes at Γ, from force constants by displacements in r²SCAN+rVV10, and Born charges by perturbation theory in r²SCAN", "program": "The DFT code, with our own scripts for the modes and their symmetries", "known_error": "In our tests on 40 insulators, half of 110 measured Raman lines were met within 1.4%, and nine in ten within 7%."}, "notes": ["The remaining notes are on the crystal's structure and ground state.", "The gap in r²SCAN+rVV10 is typically 20 to 30% too narrow, by our tests."], "values": {"lines_allowed_by_symmetry": 0, "strongest_line_cm-1": null, "strongest_line_percent_of_area": null, "strongest_line_efficiency_1e-9_per_cm_per_sr": 0, "total_efficiency_1e-9_per_cm_per_sr": 0, "lines": [], "optical_modes_by_where_symmetry_allows_them": {"infrared": "T1u"}, "mean_electronic_permittivity": 4.8}, "measured": ["The measured highest infrared-active phonon that isn't an LO mode is 100 cm⁻¹, by infrared reflection, on a single crystal (quoted by Rakesh Roshan et al., arXiv:2110.13857, 2021).", "A measured frequency includes anharmonicity, which a harmonic one leaves out, and a mode that the measurement doesn't see can lie higher.", "Measured: electronic permittivity 4.9 (rock-salt).", "Measured: electronic permittivity 4.97 (rock-salt)."], "structure": {"cell": {"a": 6.609}, "sites": [["Ba", "4a", 0, 0, 0], ["Se", "4b", 0.5, 0.5, 0.5]], "relaxed_in": "r²SCAN+rVV10", "starting_structure": "a measured one from the Crystallography Open Database"}, "ground_state": {"method": "r²SCAN+rVV10", "program": "dft", "energy_above_hull_meV_per_atom": 0, "magnetic_order": "none"}, "notes_on_the_results": {"notes": ["There is no first-order Raman line. Weaker scattering by pairs of phonons isn't calculated.", "A separate calculation of its harmonic spectrum, by frozen waves, found no imaginary mode at its own wavevectors."]}, "run_times": {"this_property": ["r²SCAN+rVV10 finite-difference Γ-point phonons with their ground state (2 atoms, 6×6×6 k-mesh): 10 s on 4 vCPUs (AMD EPYC).", "r²SCAN DFPT permittivity and Born charges with their ground state (2 atoms, 6×6×6 k-mesh, further k-points of its own for the field's response): 9 s on 4 vCPUs (AMD EPYC).", "Together these used 76 vCPU-seconds."]}}